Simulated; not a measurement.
{"formula": "V2Rh9Pt", "space_group": "P4/mmm", "property": "relaxed structure and formation energy", "method": {"name": "r²SCAN", "program": "dft", "known_error": "On alloys and other crystals with few anions or none in our tests, it missed measured formation enthalpies by 0.05 eV per atom and volumes by 1.5% on average. Its competing phases and elements may have used any of our builds. Put on one zero, their energies agreed within 0.13 meV per atom in nine of ten, but about one magnetic run in fifty ended in another state."}, "notes": ["A learned potential took the relaxation's first steps, and DFT finished it. No distortion of lower symmetry was looked for, except any that an order of spins or orbitals brings, so the crystal may be unstable against one.", "The values with spin–orbit coupling rest on a further run, with no atom moved. All the others leave it out.", "The hull is built from a list of measured and predicted phases of these elements, in the same method. Most of those were relaxed by a learned potential and then loosely by DFT, which in a few left the potential's cell as it was.", "In our tests the cohesive energies of 22 transition metals missed by 0.4 eV per atom on average, and a compound carries its elements' errors in proportion.", "The states at the Fermi level are averaged over about 0.1 eV.", "A label such as Rh1 counts that element's sites, in the structure's order.", "The formation energy is relative to bcc V, fcc Rh and fcc Pt.", "Our list of phases has no other structure of this formula, so none was compared."], "values": {"formation_energy_eV_per_atom": -0.294, "energy_above_hull_meV_per_atom": 17, "cohesive_energy_eV_per_atom": 5.63, "band_gap_eV": 0.0, "states_at_fermi_level_per_eV_per_atom": 0.84, "unenhanced_sommerfeld_coefficient_mJ_per_K2_per_mol_of_atoms": 1.99, "density_g_per_cm3": 12.38, "volume_Å3_per_atom": 13.67, "magnetic_order": "none", "formation_energy_with_spin_orbit_eV_per_atom": -0.294, "band_gap_with_spin_orbit_eV": 0.0, "states_at_fermi_level_with_spin_orbit_per_eV_per_atom": 0.86, "dimensions_of_bonding": 3, "is_polar": false, "nearest_neighbours_Å": {"V–Rh": 2.61, "Rh–Rh": 2.65, "Rh–Pt": 2.68}, "neighbours": {"V": "12 Rh (4 at 2.61, 4 at 2.68 and 4 at 2.69 Å) [cuboctahedron]", "Rh1": "4 Pt at 2.68 Å and 8 Rh at 2.75 Å [cuboctahedron]", "Rh2": "8 Rh (4 at 2.66 and 4 at 2.68 Å) and 4 V at 2.69 Å [cuboctahedron]", "Rh3": "8 Rh (4 at 2.65 and 4 at 2.66 Å) and 4 V at 2.68 Å [cuboctahedron]", "Rh4": "2 V at 2.61 Å, 8 Rh (2 at 2.65, 4 at 2.68 and 2 at 2.75 Å) and 2 Pt at 2.75 Å [cuboctahedron]", "Pt": "12 Rh (4 at 2.68 and 8 at 2.75 Å) [cuboctahedron]"}, "shortest_distances_of_other_pairs_Å": {"V–Pt": 3.78, "V–V": 3.79, "Pt–Pt": 3.79}, "lowest_mixture_of_other_formulas": [{"formula": "VRh5", "space_group": "Cmmm", "share_of_atoms": 0.688, "formation_energy_eV_per_atom": -0.291, "structure_is_from": "OQMD"}, {"formula": "VRh4Pt4", "space_group": "I4/mmm", "share_of_atoms": 0.188, "formation_energy_eV_per_atom": -0.308, "structure_is_from": "our own calculations"}, {"formula": "VRh3", "space_group": "P6_3/mmc", "share_of_atoms": 0.125, "formation_energy_eV_per_atom": -0.424, "structure_is_from": "the Materials Project"}], "energy_above_that_mixture_meV_per_atom": 17}, "structure": {"cell": {"a": 3.795, "c": 11.395}, "sites": [["V", "2g", 0, 0, 0.3321], ["Rh", "1c", 0.5, 0.5, 0], ["Rh", "2e", 0, 0.5, 0.5], ["Rh", "2h", 0.5, 0.5, 0.3365], ["Rh", "4i", 0, 0.5, 0.1747], ["Pt", "1a", 0, 0, 0]], "relaxed_in": "r²SCAN", "before_relaxation": {"source": "a calculated one from the Alexandria database", "space_group": "P4/mmm", "cell": {"a": 3.835, "c": 11.488}, "sites": [["V", "2g", 0, 0, 0.3323], ["Rh", "1c", 0.5, 0.5, 0], ["Rh", "2e", 0, 0.5, 0.5], ["Rh", "2h", 0.5, 0.5, 0.3361], ["Rh", "4i", 0, 0.5, 0.1742], ["Pt", "1a", 0, 0, 0]]}}, "notes_on_the_results": {"notes": ["The VRh₃ in the mixture lies 9 meV per atom below a measured form, which is in space group Pm-3m (COD 1523066).", "No lower state came from starting with parallel or opposed spins."]}, "run_times": {"relaxation_and_ground_state": ["The learned potential PET-OMat, first guess at the structure, which DFT may not use (12 atoms): 8 s on 4 vCPUs (Intel Xeon).", "r²SCAN single point, 20 runs (12 atoms): from 5 s (243 k-points, light settings) to 21 s (243 k-points, spin-polarised, light settings) on 4 vCPUs, summing to 3.8 min.", "r²SCAN single point, 2 runs (24 atoms, spin-polarised, light settings): 13 s (98 k-points) and 26 s (100 k-points) on 16 vCPUs (Intel Xeon).", "r²SCAN relaxation (12 atoms, 256 k-points, 5 steps): 10 s on 16 vCPUs (Intel Xeon).", "r²SCAN single point with band energies (12 atoms, 288 k-points, bands at 126 k-points): 17 s on 16 vCPUs (Intel Xeon).", "r²SCAN single point with density of states (12 atoms, 128 k-points, 1,024-point k-mesh for the density of states): 20 s on 4 vCPUs (AMD EPYC).", "r²SCAN+SOC single point with density of states (12 atoms, 128 k-points, 1,024-point k-mesh for the density of states): 40 s on 16 vCPUs (Intel Xeon).", "Together these used 45 vCPU-minutes."]}}